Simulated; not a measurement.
{"formula": "CuZn2AlS4", "space_group": "I-42m", "property": "Pockels effect", "method": {"name": "r²SCAN perturbation theory for χ⁽²⁾, the Raman tensors, the Born charges and the vibrations at Γ, in a clamped cell at 0 K and at low optical frequency", "program": "The DFT code, with our own scripts for combining those by Veithen, Gonze and Ghosez's formula", "known_error": "In our tests on ten bulk crystals with gaps over 1.5 eV in r²SCAN, a main entry was typically 16% from the measured one and 0.6 to 1.3 times it, but three or four times off against films of AlN and GaN, and other entries were rougher."}, "notes": ["r is in Voigt's notation, with x, y and z along a, b and c. Symmetry gives the entries that aren't listed, and all change sign in the inverted crystal.", "Each largest value is over all polarisations of the light and directions of the field. The field's sense, which isn't given, is the one that makes r positive, and its parts' signs follow that.", "A field E changes the refractive index n by −n³rE/2.", "The remaining notes are on the crystal's structure and ground state.", "r²SCAN puts Cu's and Ag's filled d levels too high, so such a compound's gap is typically 0.6 to 1.1 eV too narrow, and can close."], "caution": "Some of these results are doubtful; see the notes after them.", "values": {"largest_r_pm_per_V": 1.11, "largest_n3r_pm_per_V": 15.2, "largest_n3r_over_the_permittivity_along_the_field_pm_per_V": 1.83, "of_the_largest_r": {"light_polarised": "at θ = 50° from z and φ = 45° from x", "field": "at θ = 66° from z and φ = 45° from x", "electrons_part_pm_per_V": 0.34, "ions_part_pm_per_V": 0.77, "clamped_permittivity_along_the_field": 8.3, "vibrations_that_give_most": [{"frequency_cm-1": 189, "part_pm_per_V": 0.45, "kinetic_energy": "31% on S, 28% on Zn, 27% on Cu and 14% on Al"}, {"frequency_cm-1": 271, "part_pm_per_V": 0.2, "kinetic_energy": "77% on S"}, {"frequency_cm-1": 294, "part_pm_per_V": 0.11, "kinetic_energy": "79% on S and 14% on Zn"}]}, "r_pm_per_V": {"r41": 1.03, "r63": 0.78}, "electrons_parts_pm_per_V": {"r41": 0.3, "r63": 0.3}, "ions_parts_pm_per_V": {"r41": 0.73, "r63": 0.48}, "refractive_indices_for_light_polarised": {"across c": 2.396, "along c": 2.386}}, "structure": {"cell": {"a": 5.342, "c": 10.63}, "sites": [["Cu", "2a", 0, 0, 0], ["Zn", "4d", 0, 0.5, 0.25], ["Al", "2b", 0, 0, 0.5], ["S", "8i", 0.2463, 0.2463, 0.3786]], "relaxed_in": "r²SCAN", "starting_structure": "a calculated one, made by putting other elements into a structure from the Materials Project or the Crystallography Open Database and relaxing it with the learned potential PET-OMat"}, "ground_state": {"method": "r²SCAN", "program": "dft", "energy_above_hull_meV_per_atom": 1, "magnetic_order": "none"}, "notes_on_the_results": {"notes": ["The electrons' response keeps r²SCAN's own gap, which is about 2.2 eV on its k-mesh, though a mesh can miss the band edges. The cell is clamped, as above its acoustic resonances, so the part that a piezoelectric strain adds is left out.", "The product n³r is largest for about the same light and field as r.", "The ratio of n³r to the clamped permittivity along the field is largest for about the same light and field as r.", "The k-points, the basis and the real-space grids leave an error of up to about 21% of the largest entry of χ⁽²⁾ or of the Raman tensors. That is the program's own bound, whose part from the k-points was 2 to 25 times the true error in our tests. Where copper's 3d shell is filled, it lies too high in r²SCAN, which tends to make the gap far too narrow, so the electrons' response may be several times too large."]}, "run_times": {"this_property": ["r²SCAN DFPT Raman tensors and χ⁽²⁾ with their ground state, 2 runs (8 atoms, 6×6×6 k-mesh for the field's response in a reduced basis): 3.9 min (6×6×6 k-mesh) and 5.4 min (5×5×5 k-mesh) on 16 vCPUs.", "r²SCAN DFPT Γ-point phonons, permittivity and Born charges with their ground state (8 atoms, 5×5×5 k-mesh, 6×6×6 k-mesh for the field's response in a reduced basis): 67 s on 16 vCPUs (AMD EPYC).", "Together these used 2.8 vCPU-hours."]}}